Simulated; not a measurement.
{"formula": "Zr4CoBi2", "space_group": "I4/mcm", "property": "optical response and colour of a metal", "method": {"name": "r²SCAN", "program": "dft", "known_error": "In our tests on 21 metals, its reflectance near 633 nm missed the measured one by 4 percentage points in the median, but by 19 to 28 in copper, TiN and AuAl₂, and in an earlier test by 38 in VN."}, "notes": ["The spectrum is that of independent particles, without local fields or spin–orbit coupling. The free electrons' damping isn't calculated, but taken as 0.1 eV. The transitions between bands are smeared by 0.1 eV, and their lifetimes, which would smooth peaks and dips, are left out.", "A reflectance is a flat surface's at normal incidence, and the colour is that of its mirror reflection in daylight. They and ε are means over polarisations. The film is free-standing and has that mean ε, and the sunlight is AM1.5G. The sphere is far smaller than the wavelength, and a value for a range is a mean over photon energy. The dip is the lowest clear local minimum from 390 to 750 nm, and its place is only rough.", "The lowest plasmon is taken as the first energy at which ε₁ rises through zero with an ε₂ under 2, or under 5 if that zero is sharp. The strongest peak of energy loss can lie far higher. Over 8 eV ε₁ often grazes zero, so the plasmon can be many eV wide, and another zero could have counted. Its energy hasn't been tested against measurement.", "The remaining notes are on the crystal's structure and ground state.", "r²SCAN puts the magnetic metals Cr, Fe and Co too low in energy beside many of their compounds, so one that has been made can seem unstable, most of all where that element is among its competing phases."], "structure": {"cell": {"a": 11.129, "c": 5.225}, "sites": [["Zr", "16k", 0.0815, 0.1966, 0], ["Co", "4a", 0, 0, 0.25], ["Bi", "8h", 0.1407, 0.6407, 0]], "relaxed_in": "r²SCAN", "starting_structure": "a calculated one, made by putting other elements into a structure from the Materials Project or the Crystallography Open Database and relaxing it with the learned potential PET-OMat"}, "values": {"unscreened_plasma_energy_of_free_electrons_eV": 1.89, "least_unscreened_plasma_energy_over_polarisations_eV": 1.44, "polarisation_of_plasmon_and_onset": "along c", "lowest_plasmon_eV": 16.78, "interband_onset_eV": null, "reflectance_percent": {"450 nm": 46, "550 nm": 51, "633 nm": 49, "650 nm": 49}, "permittivity_at_633_nm": {"ε1": 7.9, "ε2": 20}, "dip_in_reflectance": {"wavelength_nm": 390, "reflectance_percent": 42}, "interband_ε2": {"0.5 eV": 38, "0.75 eV": 37, "1 eV": 32, "1.25 eV": 29, "1.5 eV": 25, "2 eV": 20, "3 eV": 14, "5 eV": 12}, "colour_CIELAB": {"L*": 76, "a*": -2, "b*": 5, "C*": 5}, "sunlight_absorbed_by_an_opaque_piece_percent": 48, "daylight_through_a_10_nm_film_percent": 23, "width_of_hyperbolic_range_eV": 0.0, "absorption_of_a_small_sphere_in_water_um2_per_um3": {"400 to 700 nm": 13, "700 to 1350 nm": 4.6}, "mean_interband_ε2_from_800_to_2500_nm": 32}, "ground_state": {"method": "r²SCAN", "program": "dft", "energy_above_hull_meV_per_atom": 11, "magnetic_order": "none"}, "notes_on_the_results": {"notes": ["The free electrons' plasma energy is 1.89 eV (1.4 across c and 2.6 along c). The plasmon is given for light polarised along c, where the crystal conducts best. That polarisation's ε₁ first rises through zero at 0.28 eV, but with an ε₂ of 88 that is too damped to count as a plasmon. The lowest zero that is sharp, or has little loss, is the plasmon at 16.78 eV.", "For light polarised along c, the ε₂ of the transitions between bands is already over 1 at 0.3 eV, the lowest energy that is looked at, so no onset is given. A clear window, in which it stays under 1 just above the plasmon, is looked for only where the plasmon lies under 5 eV.", "At 633 nm, depending on the polarisation, it reflects 51% across c and 46% along c, a contrast of 4 points by the unrounded values.", "The absorption of a small sphere of it in water has no strong, clear peak between 0.5 and 5 eV, but rises to 43 μm² per μm³ by 5 eV. The sphere's plasmon needs ε₁ near −3.5 and a small ε₂.", "From 3.75 eV to 4.42 eV, ε₁ is negative for one polarisation and positive for another, and that is the widest of several such stretches. But to count as hyperbolic it has to be larger in size than ε₂ in both, and no such range is 0.05 eV wide. Within that stretch it comes nearest at 4.30 eV, where ε is 0.60 + 13i across c and −0.81 + 17i along c."]}, "run_times": {"this_property": ["r²SCAN single point with independent-particle optics (14 atoms, 180 k-points, 141 empty bands, k·p interpolation between the k-points): 42 min on 4 vCPUs (Intel Xeon)."]}}